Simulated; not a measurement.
{"formula": "Ra3In2O5F2", "space_group": "I4/mmm", "property": "refractive index and optical absorption", "method": {"name": "r²SCAN by independent particles, moved to HSE06's gap, without excitons, local fields, phonons or spin–orbit coupling", "program": "dft", "known_error": "In our tests on 54 crystals with direct gaps over 1.2 eV, it missed the refractive index measured below the gap by 3% on average, while Abbe numbers were about a quarter too high, and absorption near the edge was often only half the measured."}, "notes": ["The onsets share the error of HSE06's gap. In our tests on 31 oxides and halides of Zn, Cd, Ga, In, Ge, Sn or Sb, HSE06's gap was nearly always narrower than the measured one, by 0.55 eV on average.", "The remaining notes are on the crystal's structure and ground state.", "Nearly all the compounds of Ra from which the hull is built are copies of like elements' compounds, so a missing competing phase is likelier than usual.", "The gap of an oxide of Zn, Cd, In or tetravalent Sn in r²SCAN is often half the real one."], "caution": "Some of these results are doubtful; see the notes after them.", "structure": {"cell": {"a": 4.236, "c": 23.397}, "sites": [["Ra", "2a", 0, 0, 0], ["Ra", "4e", 0, 0, 0.1764], ["In", "4e", 0, 0, 0.4104], ["O", "2b", 0, 0, 0.5], ["O", "8g", 0, 0.5, 0.1018], ["F", "4e", 0, 0, 0.2992]], "relaxed_in": "r²SCAN", "starting_structure": "a guess, made by putting other elements into another crystal's structure, with its cell estimated from like compounds, by learned potentials and a fit to DFT's volumes"}, "values": {"refractive_index_at_long_wavelengths": 1.89, "electronic_permittivity": 3.57, "refractive_index_at_589_nm": 1.93, "refractive_index_at_589_nm_by_polarisation": {"across c": 1.94, "along c": 1.9}, "birefringence_at_long_wavelengths": 0.03, "birefringence_at_589_nm": 0.037, "abbe_number": 30, "onset_of_direct_absorption_at_1_per_μm_eV": 3.76, "onset_above_band_gap_eV": 0.92, "onset_of_direct_absorption_at_10_per_μm_eV": 5.1, "direct_absorption_at_589_nm_per_μm": 0, "efficiency_of_an_ideal_solar_cell_0.5_μm_thick_by_direct_absorption_percent": 0.3}, "ground_state": {"method": "r²SCAN", "program": "dft", "energy_above_hull_meV_per_atom": 0, "magnetic_order": "none"}, "notes_on_the_results": {"notes": ["Every transition is moved up by 0.91 eV, which makes the least direct gap 3.75 eV, as in HSE06. The band gap in HSE06 is 2.85 eV, and without phonons nothing is absorbed between the two.", "The transition across r²SCAN's least direct gap, at Γ, is allowed: its Kane energy 2|p|²/m is 4.39 eV, as a mean over polarisations (6.6 across c and 0.00 along c). That is summed over the 2 transitions within about 0.03 eV of the lowest.", "Some polarisation reaches 1 per μm at 3.75 eV, and at 4.02 eV all of them do, a spread of 0.26 eV. By axis, it is first reached at 3.75 eV across c and 4.02 eV along c.", "Up to 11 eV, the mean ε₂, smoothed by 0.1 eV, has peaks of 3.3 at 7.5 eV, 3.2 at 8.6 eV and 3.3 at 9.9 eV.", "Sunlight (AM1.5G) offers 2.8 mA/cm² above the band gap of 2.85 eV, of which a film 500 nm thick on a mirror, with no reflection at its front, absorbs 0.1 by direct transitions. With only the radiative loss of a perfect absorber with that gap, a film's efficiency would be 0.3%. With so indirect a gap a real film also absorbs with a phonon's help, as silicon does, and could be far more efficient.", "Spin–orbit coupling, which is left out, narrows the least direct gap by 0.12 eV, and may move the onsets by as much."]}, "run_times": {"this_property": ["HSE06 single point with band energies (12 atoms, 49 k-points, bands at 3 k-points): 13 s on 16 vCPUs (AMD EPYC).", "r²SCAN single point with independent-particle optics, 2 runs (12 atoms, 100 k-points): 13 s (1 k-point for the optics, 36 empty bands) and 2.6 min (58 empty bands, k·p interpolation between the k-points) on 4 vCPUs (AMD EPYC).", "Together these used 15 vCPU-minutes."]}}